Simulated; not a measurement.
{"formula": "Nb3Si", "space_group": "I-4", "property": "dilute substitutional solute", "of": {"solute": "B", "on_the_site_of": "Si"}, "method": {"name": "r²SCAN supercell, relaxed in a fixed cell and corrected for its strain", "program": "dft", "known_error": "In pure non-magnetic metals, plain r²SCAN missed 22 measured heats of solution by 0.13 eV on average and up to 0.5, 32 changes of volume by 0.6 Å³ and up to 3.8, with transition metals' the worst, and 18 bindings with a vacancy by 0.07 eV and up to 0.2, and all three heats at saturation were 0.3 to 0.7 eV too high; no compound was checked."}, "notes": ["One atom of B took the place of one of Si in a supercell of 48 atoms that repeats every 10.3 Å, and the atoms were relaxed in the fixed cell."], "caution": "The crystal's structure or ground state is in some doubt; see the notes after the results.", "structure": {"cell": {"a": 10.292, "c": 5.147}, "sites": [["Nb", "8g", 0.014, 0.143, 0.2356], ["Nb", "8g", 0.0822, 0.5968, 0.0124], ["Nb", "8g", 0.1926, 0.7165, 0.4961], ["Si", "8g", 0.0263, 0.2086, 0.7323]], "relaxed_in": "r²SCAN", "starting_structure": "a calculated one from the Materials Project"}, "values": {"replaces": "Si", "heat_of_solution_from_its_element_eV": -1.11, "chemical_potential_of_the_replaced_atom_for_that_heat_from_its_element_eV": -1.97, "heat_of_solution_at_saturation_eV": 0.82, "change_of_volume_Å3_per_solute_atom": -7.3}, "ground_state": {"method": "r²SCAN", "program": "dft", "energy_above_hull_meV_per_atom": 47, "magnetic_order": "none"}, "notes_on_the_results": {"notes": ["Its heat of solution on Si is −1.11 eV, counted from α-rhombohedral B (space group R-3m), so dissolving it gives off heat. By these energies the host lies above a mixture of other phases, and so can't grow in equilibrium. The conditions that those would set stand in for its growth, with a chemical potential, counted from the element at 0 K, of −1.97 eV for Si. At saturation the heat on Si is 0.82 eV, with chemical potentials, counted from the elements at 0 K, of −1.93 eV for B and −1.97 eV for Si, in equilibrium with solid Nb₅Si₃ from the Materials Project and solid Nb₅SiB₂ from the Materials Project. The higher the heat at saturation, the less dissolves there. The other elements' sites weren't calculated, and may be cheaper. The host lies 47 meV per atom above its competing phases of other formulas, and is taken as level with them for the chemical potentials, which is a convention: setting them by the host and some of those phases could move a heat by many times that much.", "Relaxing moves the nearest atoms: 9 Nb by 0.01 to 0.18 Å inwards. The B ends 0.12 Å off the site, and as nearest neighbours has 9 Nb at 2.44 to 2.77 Å. By the cell's stress and the host's bulk modulus, each atom of B would shrink the crystal by 7.3 Å³, or 43% of a mean atom's volume. For the fixed cell's strain, 0.03 eV has been taken off its energy there. This state has no moments, and no run started with one on the solute.", "No site between the atoms was calculated, and B usually prefers one in a metal. The cell was relaxed again after the B had been pushed 0.3 Å off its place, so that no symmetry could hold it. That gained no more than 0.02 eV. A lower form may still have been missed. Zero-point motion and the entropy of vibrations are left out.", "The remaining notes are on the crystal's structure and ground state.", "Another structure of this formula, a measured one (COD 2106741) in space group P4_2/n, lies 36 meV per atom below the crystal."]}, "run_times": {"this_property": ["Choice of a supercell: 2 s on 16 vCPUs (AMD EPYC).", "r²SCAN single point (16 atoms, 600 k-points): 64 s on 16 vCPUs (AMD EPYC).", "r²SCAN single point, 4 runs: from 50 s (16 atoms, 600 k-points) to 2.5 min (48 atoms, 200 k-points) on 16 vCPUs (AMD EPYC), summing to 5.7 min.", "r²SCAN relaxation in a fixed cell, 3 runs (48 atoms, 3×3×3 k-mesh): from 43 s (4 steps) to 64 s (6 steps) on 16 vCPUs (AMD EPYC), summing to 2.8 min.", "Together these used 2.5 vCPU-hours.", "Its runs, timed or not, include those on the perfect crystal, but not any shared ones behind its elements' energies and its competing phases."]}}